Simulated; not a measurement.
{"step": "Ru(tmm)(CO)3* → Ru(tmm)(CO)2* + CO*", "abbreviations": {"tmm": "trimethylenemethane, C4H6"}, "face": "CsCl-type RuSi(110)", "about": "Part of a network of reactions for the thermal atomic layer deposition of RuSi on itself. The slab was cut from the crystal at rev-vdW-DF2's lattice (a = 2.931 Å), and is 6.3 Å thick, with its lowest 50% of atoms held and Ru and Si outermost. In rev-vdW-DF2 it had the lowest surface energy of 8 endings of 5 low-index faces that aren't polar, each in its smallest cell, at chemical potentials midway between those of the film's equilibria with its two neighbouring solids. In rev-vdW-DF2's tests of this slab with Cl, CO and an adatom, a finer k-mesh than the energies' moved an energy of adsorption by up to 0.03 eV (1.5%), a wider cell (where the site was the same) by 0.02 eV (1.1%), and more held layers by 0.04 eV (2.2%), where the percentages are of those energies' mean size. The film is taken to be this form of the crystal, though it may grow in another, or be amorphous.", "method": "Plane-wave PAW DFT in our DFT code. rev-vdW-DF2 made the structures and vibrations, from starts that learned potentials proposed, and r²SCAN+rVV10, optB88-vdW and RPBE are single points on those structures. optB88-vdW is close kin to rev-vdW-DF2, so their agreement shows little, and RPBE has no dispersion, so it binds large fragments too weakly. A star marks what is adsorbed. Each fragment is alone in its cell on a clean face, where a film that grows is crowded and rough. Energies are electronic, with no zero-point energy unless they say so. The slab is Ru56Si56, with its lowest 56 atoms held, in a cell of 1.70 nm² by 25 Å, with a dipole correction. Its k-mesh is 2×2 shifted for structures and 3×3 for energies, which are extrapolated from a Gaussian smearing of 0.2 eV. Each energy had a search for lower electronic states. rev-vdW-DF2's also tested for a magnet, and the other methods have spin only where it found one. Wavenumbers are with the slab held still, so by the reduced mass the stretch of a bond to one of its atoms is too low, by up to about half where that atom is much the lighter. Reactants and products are each at their lowest found, and apart, from runs that aren't among those timed here. For a metal complex that any cycle doses, a whole silane, H2, O2, O3 and N2O, that is only among the forms in which it lands from the gas. Free molecules and solids were relaxed in rev-vdW-DF2 too, in cells and meshes of their own, and each method has one cutoff for them and the slab. Atoms count as bonded within 1.22 times the sum of their covalent radii plus 0.1 Å, and hollows of different stacking aren't told apart.", "search": "The learned potential PET-MAD began 18 scans and 40 guesses with the bonds half made, and refined the lowest, which it also tried at 24 other places. Another learned potential climbed from 32 copies of the lowest tops. DFT tried 3 of the lowest paths, and a lower one may exist. Moves between sites and conformers are taken to be faster than the step. One calculator jumped between all these structures, which is the likely cause of any warning on its trajectory's energy.", "known_errors": ["Against 15 barriers of small molecules on Ru, Rh, Ir and NiAl, derived from measurements (three are those of functionals that match molecular beams, one of them RPBE), the mean absolute error was 0.41 eV (46% of the mean size) in rev-vdW-DF2, 0.50 (55%) in r²SCAN+rVV10, 0.35 (39%) in optB88-vdW and 0.16 (18%) in RPBE. On average rev-vdW-DF2 put the 7 from the gas 0.56 eV (77%) too low, the 5 splittings on the surface 0.29 eV (31%) too low and the 3 recombinations 0.28 eV (22%) too high. In rev-vdW-DF2, 29 differences between them of over 0.2 eV (0.87 on average) were 58% off, and 86% had the right sign. So rev-vdW-DF2 missed our pass mark (0.2 eV and 25%, with differences under 50% off and 85% right in sign). RPBE met it. Trends between faces are barely tested. No measured case had a halogen, a precursor or a large ligand, or was on Mo or a silicide.", "In all 26 whole reactions that were checked against tabulated enthalpies (of metal halides, carbonyls and RuO₄), all four methods put the way from the gaseous precursor to the film too far uphill, by a mean 1.6 to 1.9 eV a molecule (47% to 57% of the mean size). Their spread doesn't show this error, and how it's shared among the steps is unknown.", "A random 162 steps were searched again on PET-MAD alone, about three times as hard and from another seed. In rev-vdW-DF2 its top was over 0.1 eV lower (about 14% of a typical barrier) in 24, and that much higher in 11. Only 10 of the lower ones were converged saddles that lead to the products, and those were at most 0.5 eV lower.", "As a test of the program alone, VASP made r²SCAN+rVV10 single points on the same structures for 1099 steps of smaller fragments without spin. Its barriers differed from our DFT code's by a mean 0.004 eV (0.6% of their mean size), and by at most 0.03."], "outcome": "The top is a saddle that was converged on DFT's forces, with a negative curvature along its mode. DFT relaxations from its two sides gave the structures before and after it. Those could stop at 0.05 eV/Å, so either may be a shelf and no true minimum. The saddle's mode hardly changes the reacting Ru–C distance, so it's mainly another motion, such as a turn, a slide or an approach to the slab.", "reaction_energy_eV": {"rev-vdW-DF2": -2.39, "r²SCAN+rVV10": -2.47, "optB88-vdW": -2.23, "RPBE": -1.36, "range": "1.11 eV, 53% of their mean size (0.24 eV without RPBE)", "signs": "agree"}, "in_rev-vdW-DF2": {"apart": {"Ru(tmm)(CO)3*": "no bond to the slab", "Ru(tmm)(CO)2*": "Ru to 2 Ru and 1 Si; C to 1 Ru (×3)", "CO*": "C to 1 Ru"}, "along_the_path": {"before": {"eV_against_the_top_on_the_structures_mesh": -0.72, "parting_Ru1–C14_Å": 1.92, "bonded": "no bond to the slab"}, "top": {"eV_against_the_top_on_the_structures_mesh": 0.0, "parting_Ru1–C14_Å": 1.93, "bonded": "C to 1 Ru; O to 1 Ru"}, "after": {"eV_against_the_top_on_the_structures_mesh": -1.4, "parting_Ru1–C14_Å": 2.88, "bonded": "Ru to 2 Ru and 1 Si; C to 1 Ru (×2)"}}, "at_the_top": {"bonds_to_the_slab_Å": {"C16–Ru(s)": [2.21], "O17–Ru(s)": [2.27]}, "own_bonds_Å": {"Ru1–C2": 2.25, "Ru1–C5": 2.11, "C2–C5": 1.43, "Ru1–C6": 2.25, "C5–C6": 1.43, "Ru1–C9": 2.54, "C5–C9": 1.44, "Ru1–C12": 1.86, "C12–O13": 1.15, "Ru1–C14": 1.93, "C14–O15": 1.16, "Ru1–C16": 2.04, "C16–O17": 1.21}, "bader_charge_e": -0.3, "bader_charges_e": {"Ru1": 0.8, "C2": -0.12, "C5": -0.06, "C6": -0.14, "C9": -0.23, "C12": 0.98, "O13": -1.1, "C14": 0.91, "O15": -1.12, "C16": 0.64, "O17": -1.09}, "work_function_eV": {"clean": 5.13, "with_it": 4.66}, "d_band_centre_of_the_bonded_atoms_when_clean_eV": -1.32, "largest_move_of_a_slab_atom_Å": 0.16, "wavenumbers_cm-1": "24i 20 37 53 67 71 90 98 111 115 138 195 233 337 342 366 380 412 417 423 435 452 502 512 534 555 659 719 772 801 833 895 907 953 955 1017 1052 1335 1348 1421 1457 1467 1629 1959 2020 2982 3040 3050 3105 3130 3139", "structure_Å": "Ru1 0.00 0.00 3.14; C2 1.11 -1.16 4.72; H3 0.87 -0.80 5.72; H4 1.09 -2.24 4.59; C5 1.94 -0.37 3.87; C6 1.81 1.05 3.96; H7 1.61 1.51 4.93; H8 2.34 1.68 3.24; C9 2.30 -0.93 2.60; H10 3.06 -0.36 2.05; H11 2.40 -2.02 2.55; C12 -1.09 0.72 4.47; O13 -1.73 1.15 5.32; C14 -1.24 -1.46 2.92; O15 -1.95 -2.35 3.08; C16 -0.60 1.59 2.00; O17 -1.07 2.68 2.22; Ru(s) -0.90 2.41 -0.02"}}, "notes": ["Ru(tmm)(CO)3* is taken as it lands from the gas, with no full bond from its Ru to the slab. A form with one may be much lower, and may be the one in which it lands on another face.", "Whatever has over nine atoms other than H is in a wider cell than the rest. Each energy is taken against its own cell's clean slab.", "In RPBE the reactant lies above the free molecule at this structure, so that method's rates here mean little."], "run_times": ["a search for a fragment's poses with the learned potential PET-MAD (129 atoms): 1,008 s on 16 vCPUs (AMD EPYC).", "a search for a step's saddles with the learned potential PET-MAD (129 atoms): 5,118 s on 16 vCPUs (Intel Xeon).", "rev-vdW-DF2 search for a saddle and its ends in our DFT code, with the learned potential PET-MAD choosing the steps, 2 runs (129 atoms): 609 to 21,123 s each on 16 vCPUs (AMD EPYC, Intel Xeon).", "rev-vdW-DF2 relaxation of a slab in our DFT code (112 atoms): 51 s on 16 vCPUs (AMD EPYC).", "rev-vdW-DF2 single point on a slab in our DFT code, with a search for lower electronic states, 3 runs (112 to 129 atoms): 32 to 569 s each on 16 vCPUs (AMD EPYC, Intel Xeon).", "r²SCAN+rVV10 single point on a slab in our DFT code, with a search for lower electronic states, 2 runs (112 to 129 atoms): 232 to 270 s each on 16 vCPUs (AMD EPYC).", "optB88-vdW single point on a slab in our DFT code, with a search for lower electronic states, 2 runs (112 to 129 atoms): 64 to 86 s each on 16 vCPUs (AMD EPYC).", "RPBE single point on a slab in our DFT code, with a search for lower electronic states, 2 runs (112 to 129 atoms): 51 to 103 s each on 16 vCPUs (AMD EPYC, Intel Xeon).", "searches for saddles and their ends with a learned potential, and not DFT (129 atoms): 39 s on one shared H100.", "rev-vdW-DF2 force constants of an adsorbate by finite differences in our DFT code, 3 runs (129 atoms): 1,413 to 1,905 s each on 16 vCPUs (Intel Xeon)."]}